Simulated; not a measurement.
{"formula": "Bi12GeO20", "space_group": "I23", "property": "the elastic constants, and the bulk, shear and Young's moduli", "method": {"name": "small strains, starting from the crystal as relaxed in AM05", "program": "VASP 6.6.1", "run_in": "AM05", "as_run": ["VASP strained the relaxed crystal, in AM05."], "in_general": "The cell is strained slightly along each independent direction, its atoms are relaxed, and the elastic constants are read from the stresses, in the ground state's own method and magnetic order. The moduli are Hill's means for a dense polycrystal at 0 K. They say how a perfect crystal gives at first, and nothing of when it yields or breaks. Our DFT code, VASP or ABINIT gives the forces and stresses, and our own scripts fit the constants to them. Outside our DFT code they also relax the atoms, and they correct VASP's stress for its cutoff."}, "notes": ["VASP strained the relaxed crystal, in AM05."], "structure": {"cell": {"a": 10.181}, "sites": [["Bi", "24f", 0.0164, 0.1764, 0.6811], ["Ge", "2a", 0, 0, 0], ["O", "8c", 0.1008, 0.1008, 0.1008], ["O", "8c", 0.3037, 0.3037, 0.3037], ["O", "24f", 0.0107, 0.3677, 0.2505]], "relaxed_in": "AM05", "starting_structure": "a measured one from the Crystallography Open Database"}, "values": {"bulk_modulus_in_GPa": 53, "shear_modulus_in_GPa": 31, "Young's_modulus_in_GPa": 78}, "notes_on_the_results": {"notes": ["Elastic constants in GPa (atoms relaxed under strains of about 1%): C₁₁ = 112, C₁₂ = 24.2, C₄₄ = 24.2.", "A polycrystal, by Hill's mean: bulk modulus 53.5 GPa, shear modulus 30.8 GPa, Young's modulus 77.6 GPa, Poisson's ratio 0.26."]}, "run_times": {"this_calculation": ["The learned potential PET-OMat, finite-difference Hessian to precondition DFT's relaxation, 3 runs (33 atoms): 8 to 17 s each on 4 vCPUs (AMD EPYC), summing to 42 s.", "VASP, AM05 relaxation in a fixed cell for the elastic constants, 3 runs (33 atoms, 32 k-points): from 5.1 min (2 steps) to 13 min (4 steps) on 32 vCPUs, summing to 31 min.", "Together these used 16 vCPU-hours."]}}